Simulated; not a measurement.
{"material": "amorphous Pb₄₆Bi₃₉W₁₅ oxide", "family": "optical oxide films and glasses", "design": {"base": "Pb", "second": "W", "second_percent": 15, "third": "Bi", "third_percent": 39, "fourth": null, "fourth_percent": 0}, "nominal_atomic_percent": {"Bi": 15.63, "O": 59.92, "Pb": 18.44, "W": 6.01}, "method": "One cell of this glass, which learned potentials quenched from the melt and DFT then relaxed. One cell's values scatter about the glass's. Springs kept the hot anions from pairing. So fast a quench leaves more disorder than a real glass has, and the composition may really crystallise or unmix. VASP then calculated the cells in r²SCAN+rVV10 at one k-point, without spin. A cell counts as relaxed if no force is over 0.15 eV/Å. A learned potential proposes how the ions follow a strain or a field, and directions in which it slides are pinned. That can leave one cell's modulus a fifth too high. The moduli are Voigt's averages, an upper bound. Neighbours are counted within 1.32 times the cation's usual distance to its three nearest anions, and their means are over the cations. The mean bond length averages each kind of bond's median. The formation energy is from the elements' crystals and molecules, whose runs had their own cutoff and k-meshes, with no correction. The electrons' responses are plain r²SCAN's. The spectrum is of independent electrons on a finer mesh, with the empty bands raised by HSE06's shift. Tauc's line is fitted where α is 30,000 to 200,000 per cm, and no gap is given where it ends well below the cells' lowest transitions. The index is at 633 nm, from ε∞ in a finite field, with that spectrum's dispersion.", "check_against_measurements": {"summary": "Against measurements on dense films and bulk glasses of oxides and oxynitrides, this method's mean error, and its root-mean-square error in a change, were: density 1% low and 5% (45 cases); Young's modulus 18% low and 21% (29 cases); index 1% high and 3% (34 cases); dielectric constant κ 3% low and 37% (76 cases); Tauc gap 13% low and 23% (31 cases, and 1 with no value). Over amorphous materials of all sorts, they were 1% high and 2% for 50 bond lengths, and 1% high and 13% for 53 coordination numbers. No formation energy or thermal conductivity was compared.", "properties": {"density": {"bar": "met", "least_change_taken_as_resolved": "12%"}, "Young's modulus": {"bar": "missed, with an error in a change of 21% (23% among films), against a bar of 11% and 64% for predicting no change", "least_change_taken_as_resolved": "26%"}, "refractive index": {"bar": "missed, with an error in a change of 4.1% among films, against a bar of 3.5% and 19% for predicting no change", "least_change_taken_as_resolved": "7%"}, "dielectric constant κ": {"bar": "missed, with an error in a change of 37% (45% among films), against a bar of 15% and 90% for predicting no change", "least_change_taken_as_resolved": "57%"}, "Tauc gap": {"bar": "missed, with an error in a change of 23%, against a bar of 9% and 39% for predicting no change", "least_change_taken_as_resolved": "26%"}, "mean bond length": {"bar": "missed, with an error in a change of 2.7% among films, against a bar of 2% and 22% for predicting no change", "least_change_taken_as_resolved": "4%"}, "mean coordination number": {"bar": "missed, with an error in a change of 13% (15% among films), against a bar of 10% and 69% for predicting no change", "least_change_taken_as_resolved": "17%"}}}, "atoms_in_the_cell": {"Bi": 16, "O": 60, "Pb": 18, "W": 6}, "density_g_per_cm3": 8.248, "youngs_modulus_gpa": 32.374, "mean_coordination": 4.75, "mean_bond_length_angstrom": 2.243, "formation_energy_ev_per_atom": -1.525, "bulk_modulus_gpa": 31.082, "shear_modulus_gpa": 12.204, "failures": [], "structure_from_the_learned_potential": {"cubic_cell_side_angstrom": 12.653, "positions_angstrom": {"Bi": [[5.801, 8.858, 3.107], [5.35, 0.829, 7.792], [9.616, 5.644, 0.04], [3.019, 5.952, 2.095], [10.477, 0.394, 11.539], [0.437, 3.293, 0.192], [4.107, 7.956, 6.525], [5.387, 4.732, 7.848], [6.732, 6.797, 10.813], [2.2, 12.487, 1.591], [11.306, 11.294, 1.603], [11.699, 7.2, 6.435], [6.981, 5.312, 2.419], [1.833, 9.061, 3.668], [4.132, 11.553, 4.385], [1.942, 8.548, 9.498]], "O": [[0.082, 7.644, 8.753], [10.276, 0.7, 0.937], [11.787, 3.611, 1.994], [2.658, 10.171, 5.372], [1.8, 7.334, 11.231], [1.638, 9.878, 11.905], [3.035, 7.171, 8.401], [1.45, 2.078, 1.536], [7.424, 4.574, 4.376], [12.142, 0.233, 9.203], [8.575, 11.95, 11.249], [3.443, 0.122, 6.05], [4.817, 1.896, 9.921], [9.087, 5.315, 2.082], [11.098, 5.812, 10.177], [7.523, 5.768, 12.443], [7.313, 4.395, 7.117], [3.941, 11.636, 9.264], [6.219, 4.832, 9.816], [10.032, 0.711, 6.507], [0.104, 5.371, 6.985], [11.943, 8.046, 12.016], [4.495, 8.949, 10.421], [1.68, 1.463, 7.829], [0.131, 9.581, 1.49], [2.979, 10.692, 2.686], [0.25, 12.348, 2.399], [8.568, 6.73, 9.89], [5.253, 2.456, 6.289], [0.838, 4.514, 4.012], [5.489, 11.359, 11.43], [10.36, 11.775, 4.12], [9.706, 3.583, 12.472], [3.207, 0.666, 3.327], [12.024, 3.094, 8.688], [1.852, 4.809, 0.377], [7.319, 10.382, 3.847], [7.224, 11.283, 0.943], [7.245, 1.64, 8.582], [4.364, 6.304, 0.602], [6.908, 10.534, 9.543], [3.542, 7.762, 3.516], [11.602, 11.459, 12.138], [1.26, 1.993, 10.673], [1.703, 7.503, 1.354], [10.589, 10.598, 6.716], [5.968, 0.684, 3.322], [7.517, 9.163, 11.86], [4.444, 3.236, 3.151], [4.959, 9.569, 7.771], [5.518, 9.079, 5.188], [0.832, 7.378, 5.192], [0.101, 12.334, 5.755], [5.737, 6.659, 7.028], [10.899, 5.868, 4.866], [6.908, 12.128, 6.793], [4.408, 1.323, 0.757], [6.698, 2.73, 1.582], [10.021, 5.563, 7.322], [6.978, 7.201, 3.421]], "Pb": [[6.774, 2.665, 10.614], [11.975, 5.83, 2.96], [9.573, 2.746, 1.854], [8.585, 12.49, 8.285], [10.711, 8.024, 10.018], [7.388, 10.002, 6.067], [9.357, 4.699, 9.24], [0.298, 2.279, 3.452], [8.035, 12.208, 2.936], [3.242, 2.216, 5.193], [1.922, 5.511, 5.628], [3.592, 0.564, 11.111], [11.09, 4.004, 6.19], [1.824, 11.618, 7.098], [7.441, 2.708, 5.628], [0.442, 5.423, 9.36], [7.969, 6.26, 5.823], [3.29, 5.63, 11.429]], "W": [[5.251, 1.936, 2.218], [0.442, 1.709, 9.087], [10.975, 12.024, 5.772], [7.2, 10.891, 11.867], [0.821, 8.588, 0.117], [5.117, 10.258, 9.446]]}}, "structure_relaxed_by_dft": {"cubic_cell_side_angstrom": 12.252, "positions_angstrom": {"Bi": [[5.974, 8.803, 2.785], [5.403, 0.594, 7.818], [9.418, 5.394, 0.106], [2.971, 5.647, 1.449], [9.482, 1.206, 11.475], [0.246, 3.026, 0.041], [4.014, 8.015, 5.893], [5.058, 4.804, 7.381], [6.237, 6.556, 10.58], [2.279, 12.044, 1.563], [11.086, 11.373, 1.333], [11.403, 6.813, 6.123], [6.498, 5.058, 2.259], [1.853, 8.845, 3.337], [4.075, 11.396, 4.548], [2.021, 7.801, 8.937]], "O": [[12.193, 7.146, 8.36], [9.287, 0.607, 1.273], [11.525, 3.484, 1.995], [2.616, 9.884, 5.216], [1.641, 6.946, 10.812], [1.351, 9.479, 10.569], [3.205, 6.052, 8.489], [1.662, 2.043, 1.22], [6.709, 4.361, 4.281], [12.228, 11.987, 8.633], [8.458, 11.247, 11.127], [3.081, 0.124, 6.439], [4.496, 1.747, 9.56], [8.606, 4.926, 2.158], [10.381, 5.64, 10.273], [7.377, 5.316, 11.888], [7.179, 4.375, 6.98], [3.537, 11.13, 9.12], [5.651, 4.662, 9.485], [10.019, 0.747, 6.385], [0.421, 5.063, 6.422], [11.418, 8.026, 11.824], [4.294, 8.442, 9.967], [0.743, 2.195, 7.337], [0.742, 9.932, 0.868], [3.374, 10.404, 2.695], [0.311, 0.005, 2.519], [7.986, 6.606, 9.229], [5.087, 2.296, 6.56], [1.373, 4.782, 3.243], [5.246, 10.961, 11.065], [10.1, 11.68, 3.746], [9.553, 3.239, 0.118], [3.072, 0.852, 3.362], [10.82, 2.171, 9.362], [1.492, 4.748, 0.236], [7.598, 9.886, 3.666], [6.798, 10.939, 1.069], [7.186, 1.458, 8.721], [4.329, 5.625, 11.963], [6.763, 10.019, 9.411], [3.485, 7.524, 3.709], [11.455, 0.56, 11.965], [1.36, 1.822, 10.148], [1.837, 7.582, 1.15], [10.112, 10.159, 6.237], [5.623, 1.21, 3.883], [7.194, 8.649, 11.826], [4.01, 3.506, 2.705], [4.913, 9.557, 7.458], [5.382, 9.224, 4.83], [0.879, 7.31, 4.878], [0.224, 11.687, 5.513], [5.665, 6.648, 6.377], [10.66, 5.38, 4.563], [7.198, 11.741, 6.572], [4.411, 0.98, 0.992], [6.457, 2.665, 1.744], [10.284, 4.979, 7.477], [6.817, 6.975, 3.304]], "Pb": [[6.287, 2.673, 10.54], [11.722, 5.781, 2.658], [9.365, 2.809, 2.456], [8.674, 12.047, 8.239], [10.006, 7.752, 9.639], [7.424, 9.587, 6.006], [8.593, 4.45, 8.874], [0.885, 2.356, 3.273], [7.77, 12.026, 2.986], [2.837, 2.172, 5.867], [2.234, 5.5, 5.097], [3.282, 0.419, 10.825], [11.029, 3.569, 5.882], [1.644, 10.792, 7.161], [7.175, 2.541, 5.522], [12.123, 4.971, 8.969], [7.705, 6.103, 5.384], [3.039, 4.717, 10.408]], "W": [[4.909, 1.994, 2.399], [0.141, 1.473, 8.871], [10.697, 11.632, 5.448], [6.958, 10.4, 11.621], [0.878, 8.46, 11.97], [4.922, 9.915, 9.232]]}}, "run_times": ["melt and quench on the learned potential PET-MAD-S 1.6 (with VASP's single points, to correct its pressure), 6 runs (100 to 102 atoms): 5,118 to 7,899 s each on 4 vCPUs (AMD EPYC, Intel Xeon).", "r²SCAN+rVV10 relaxation in VASP, 6 runs (100 to 102 atoms): 3,079 to 7,861 s each on 16 vCPUs (AMD EPYC, Intel Xeon).", "r²SCAN response to a field in VASP, 4 runs (100 to 102 atoms): 3,224 to 8,427 s each on 16 vCPUs (AMD EPYC, Intel Xeon).", "r²SCAN+rVV10 force constants in VASP, 4 runs (100 to 102 atoms): 754 to 860 s each on 16 vCPUs (AMD EPYC).", "r²SCAN+rVV10 elastic constants in VASP, 6 runs (100 to 102 atoms): 1,171 to 2,383 s each on 16 vCPUs (AMD EPYC, Intel Xeon).", "HSE06 levels in VASP, 4 runs (100 to 102 atoms): 343 to 724 s each on 16 vCPUs (AMD EPYC, Intel Xeon).", "r²SCAN optical spectrum in VASP, 4 runs (100 to 102 atoms): 876 to 1,815 s each on 16 vCPUs (AMD EPYC, Intel Xeon).", "a step, with no result, 2 runs: 6,592 to 6,883 s each on 16 vCPUs (AMD EPYC)."]}